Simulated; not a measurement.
{"formula": "FeSb3(PO4)4", "space_group": "Pm", "property": "magnetic ground state among collinear orders", "method": {"name": "r²SCAN+U (U = 2.5 eV on Fe)", "program": "dft", "known_error": "On oxides and halides with a U in our tests, it told rightly whether a magnet has a net moment or is an antiferromagnet in 158 of 184, missed measured ordered moments by 0.3 μB on average, and gave an order to 10 of 11 that really have none. Its competing phases and elements may have used any of our builds. Put on one zero, their energies agreed within 0.13 meV per atom in nine of ten, but about one magnetic run in fifty ended in another state."}, "notes": ["The moments are spins alone, and a site's is that within a sphere whose radius is about 0.4 of its atom's shortest bond.", "A label such as O2 counts that element's sites, in the structure's order.", "The values with spin–orbit coupling rest on a further run, with no atom moved and the spins started along c. All the others leave it out.", "In our tests on oxides, the gap in r²SCAN with a U missed measured ones by 0.5 eV on average, and was about as often too wide as too narrow."], "caution": "Some of these results are doubtful; see the notes after them.", "structure": {"cell": {"a": 4.98, "b": 6.547, "c": 9.931, "beta": 96.98}, "sites": [["Fe", "1a", 0.2175, 0, -0.016], ["Sb", "1a", 0.2869, 0, 0.4296], ["Sb", "1b", 0.7923, 0.5, 0.0955], ["Sb", "1b", 0.8832, 0.5, 0.5804], ["P", "1a", 0.8098, 0, 0.1634], ["P", "1a", 0.8918, 0, 0.6725], ["P", "1b", 0.2288, 0.5, 0.885], ["P", "1b", 0.2853, 0.5, 0.3599], ["O", "1a", 0.1636, 0, 0.6091], ["O", "1a", 0.5024, 0, 0.1404], ["O", "1a", 0.9006, 0, 0.3168], ["O", "1a", 0.9753, 0, 0.8258], ["O", "1b", 0.2202, 0.5, 0.7293], ["O", "1b", 0.1708, 0.5, 0.2103], ["O", "1b", 0.5893, 0.5, 0.3687], ["O", "1b", 0.9269, 0.5, 0.9149], ["O", "2c", 0.3673, 0.3041, 0.9456], ["O", "2c", 0.1703, 0.3198, 0.4392], ["O", "2c", 0.7274, 0.1895, 0.626], ["O", "2c", 0.9382, 0.1785, 0.0911]], "relaxed_in": "r²SCAN+U (U = 2.5 eV on Fe)", "starting_structure": "a calculated one from the Materials Project"}, "values": {"magnetic_order": "antiferromagnetic", "kind_of_order_is_decided_in_this_method": true, "net_moment_μB_per_formula_unit": 0.0, "site_moments_μB": {"Fe": [3.91, -3.91], "O2": [0.06, -0.06], "O4": [0.12, -0.12], "O9": [0.06, -0.06], "O12": [0.05, -0.05]}, "with_spin_orbit": {"sizes_of_spin_moments_μB": {"Fe": 3.91}}, "without_it_on_the_same_k_points": {"sizes_of_spin_moments_μB": {"Fe": 3.91}}, "list_of_orders": [{"order": "the ground state's order (spins opposed in all of the Fe–Fe pairs at 4.98 Å, all at 6.55 Å and all at 9.93 Å)", "energy_meV_per_magnetic_atom": -6.4}, {"order": "spins opposed in all of the Fe–Fe pairs at 4.98 Å, all at 6.55 Å and none at 9.93 Å", "energy_meV_per_magnetic_atom": -6.3}, {"order": "spins opposed in none of the Fe–Fe pairs at 4.98 Å, all at 6.55 Å and all at 9.93 Å", "energy_meV_per_magnetic_atom": -6.3}, {"order": "spins opposed in none of the Fe–Fe pairs at 4.98 Å, all at 6.55 Å and none at 9.93 Å", "energy_meV_per_magnetic_atom": -6.3}, {"order": "parallel spins", "energy_meV_per_magnetic_atom": 0}]}, "ground_state": {"method": "r²SCAN+U", "program": "dft", "energy_above_hull_meV_per_atom": 73}, "notes_on_the_results": {"notes": ["By their coarse meshes of k-points, the list's energies can be several meV off.", "The crystal's relaxation moved far from the starting structure.", "Spins are opposed in all of the Fe–Fe pairs at 4.98 Å and in all at 6.55 Å. The spins form alternating (1 1 −1) layers, 3.8 Å apart.", "This is the lowest state found from nine collinear starts. The list's distances and energies, per Fe, are from rougher runs with fewer k-points, on the structure relaxed from parallel spins. With the full k-points, and relaxed only where that promised a gain, this state lies 6.3 meV per Fe below parallel spins. Relaxing this order promised next to no gain, so its structure is the one to which the parallel start relaxed. The list leaves out further states, from −0.9 up."]}}